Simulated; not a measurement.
{"formula": "MgZnSe2", "space_group": "Cm", "property": "point defect", "of": {"defect": "Se on Zn's site", "site": ["Zn", "2a", 0.7483, 0, 0.2495]}, "method": {"name": "HSE06 supercell at one k-point, with the atoms held where r²SCAN+rVV10 left them after a search in PBEsol, and corrected for its size", "program": "VASP 6.6.1, with our DFT code for the band gap and the permittivities, and pydefect 0.10.1 for the correction", "known_error": "This sort of defect wasn't checked systematically, but donors' levels deeper than 0.1 eV were 0.3 eV from measured ones on average, and anion vacancies' 0.5 eV."}, "notes": ["Charges from +4 to −2 were calculated, in a supercell of 48 atoms whose images lie 10.8 Å apart. There, at one mean-value k-point, away from Γ, VASP relaxed 28 defect structures with PBEsol, and then, with r²SCAN+rVV10, the best at each charge that the defect held. A relaxation stops, often at its first step in the second functional, once it is predicted to gain under 4 meV more in the first or 8 meV in the second, and that gain is counted. One that runs out of steps may have up to 50 meV left. The size correction (after Kumagai and Oba) uses a static permittivity of 7.8 to 8.1 by axis. Of two sites it is on the one that is lowest at a charge of +4, by 0.01 eV in PBEsol. Its other charges were started only there, and on another site its levels may differ.", "Only the nearest neighbours are listed, so longer bonds may be left out.", "The remaining notes are on the crystal's structure and ground state.", "The gap in r²SCAN+rVV10 is typically 20 to 30% too narrow, by our tests."], "caution": "Some of these results are doubtful; see the notes after them.", "structure": {"cell": {"a": 13.558, "b": 4.078, "c": 7.106, "beta": 99.82}, "sites": [["Mg", "2a", 0, 0, 0], ["Mg", "2a", 0.2461, 0, 0.7402], ["Zn", "2a", 0.4944, 0, 0.492], ["Zn", "2a", 0.7483, 0, 0.2495], ["Se", "2a", 0.1913, 0, 0.0683], ["Se", "2a", 0.4371, 0, 0.8005], ["Se", "2a", 0.6781, 0, 0.5452], ["Se", "2a", 0.932, 0, 0.3161]], "relaxed_in": "r²SCAN+rVV10", "starting_structure": "a calculated one from the Alexandria database"}, "values": {"host_band_gap_eV": 3.0, "stable_charges": [2, 1, 0, -2], "further_charges_may_be_stable": true, "transition_levels": [{"charges": "+2/+1", "above_valence_band_eV": 0.31, "below_conduction_band_eV": 2.68}, {"charges": "+1/0", "above_valence_band_eV": 0.78, "below_conduction_band_eV": 2.21}, {"charges": "0/-2", "above_valence_band_eV": 2.01, "below_conduction_band_eV": 0.98}]}, "ground_state": {"method": "r²SCAN+rVV10", "program": "our DFT code", "energy_above_hull_meV_per_atom": 26, "magnetic_order": "none"}, "notes_on_the_results": {"notes": ["VASP then ran HSE06 on five of the defect's structures and on the perfect cell, with the atoms held. Those are the states that were stable in r²SCAN or might become so, and the hybrid hasn't tested any other charge. The valence-band top is the perfect cell's highest level, moved by r²SCAN's step from its k-point to the true top, and the gap of 3.0 eV is HSE06's by our DFT code.", "As the Fermi level rises through the gap, the defect's charge goes from +2 to +1, then 0, then −2. (+2/+1) lies 0.31 eV above the valence-band top and 2.68 eV below the conduction-band bottom. (+1/0) lies 0.78 eV above the valence-band top and 2.21 eV below the conduction-band bottom. (0/−2) lies 2.01 eV above the valence-band top and 0.98 eV below the conduction-band bottom. It takes more than one electron at once, but there the charge −1 lies 0.10 eV higher, so near that a negative U isn't shown.", "Counting from the valence-band top, the study from r²SCAN+rVV10's energies, in the same gap, has (+2/+1) at 0.32 eV; (+1/0) at 0.84 eV; (0/−2) at 1.97 eV.", "At a charge of +2, it has 4 Se at 2.58 Å, where Zn had 4 Se at 2.46 Å. At a charge of +1, with one unpaired electron and 88% of the atoms' spin on two Se, it has 4 Se at 2.56 to 3.04 Å, where Zn had 4 Se at 2.46 Å, and lies 0.6 Å off the site. At a charge of 0, it has 3 Se at 2.59 Å, where Zn had 4 Se at 2.46 Å (of which 1 Se is now 3.35 Å away), and lies 0.9 Å off the site. At a charge of −2, it has 2 Se at 2.45 to 2.88 Å and 2 Mg at 2.61 Å, where Zn had 4 Se at 2.46 Å (of which 2 Se are now 3.53 Å away), and lies 1.6 Å off the site, and one Se atom has moved 1.3 Å away from the defect's site.", "HSE06 often makes so wide a gap too narrow, by a few tenths of an eV or, in the widest, by over 2 eV, so levels may lie further from one edge or both than is given, and one just inside the true gap may be missed.", "Another form of this crystal is 2 meV per atom lower, so this one may be unstable to a distortion that this supercell can't hold."]}, "run_times": {"this_property": ["Our DFT code, r²SCAN single point, 2 runs (8 atoms): 10 s (60 k-points) and 20 s (225 k-points) on 4 vCPUs (AMD EPYC).", "Our DFT code, r²SCAN single point with band energies, 3 runs (8 atoms): from 9 s (60 k-points, bands at 5 k-points) to 26 s (96 k-points, bands at 4 k-points) on 4 vCPUs, summing to 60 s.", "Our DFT code, HSE06 single point (8 atoms, 64 k-points): 33 s on 16 vCPUs (AMD EPYC).", "Our DFT code, r²SCAN DFPT Γ-point phonons, permittivity and Born charges with their ground state (8 atoms, 80 k-points, further k-points of its own for the field's response): 43 s on 16 vCPUs (AMD EPYC).", "pydefect, finite-size charge corrections, 30 runs: 2 to 3 s each on 4 vCPUs, summing to 67 s.", "Its runs, timed or not, include those on the perfect crystal, and the semilocal search for the defect's structures."]}}